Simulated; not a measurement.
{"formula": "Cu3Sn", "space_group": "P6_3/mmc", "property": "phonon-limited electrical resistivity", "method": {"name": "Harmonic phonons and their coupling to the electrons by linear response in r²SCAN, without spin–orbit coupling, and then the Boltzmann equation, whose result our own script scales to the converged plasma energy", "program": "dft", "known_error": "In our tests it gave 0.35 to 1.6 times the measured resistivities of 37 compounds, and typically 0.85 times."}, "notes": ["The mesh of phonons stands for a supercell 11 Å wide. The electrons' smearing of 0.4 eV, with which the phonons were calculated, can hide a weak charge-density wave.", "The resistivity that is given without an axis is the inverse of the conductivity's mean over directions, the mean free path is a mean too, and the plasma energy a root mean square.", "In our tests on 20 superconductors, λ in r²SCAN was typically 1.5 times the value inferred from experiment.", "The remaining notes are on the crystal's structure and ground state.", "r²SCAN puts grey tin, the reference for Sn, about 0.1 eV per atom too far below white tin, the metal (against the real difference in Mehl et al., arXiv:2010.07168). So a metal's formation energy can be about 0.1 eV too high for each Sn atom, as our fit to measured intermetallics also finds, with a wide scatter. That changes its energy above the hull only where elemental Sn is a competing phase."], "values": {"resistivity_300K_microohm_cm": 7.1, "resistivity_by_axis_300K_microohm_cm": {"a": 7.5, "c": 6.4}, "resistivity_rise_300K_percent_per_K": 0.35, "resistivity_77K_microohm_cm": 1.4, "resistivity_of_8nm_wire_along_best_of_three_axes_300K_microohm_cm": 16, "current_weighted_mean_free_path_300K_nm": 15, "drude_lifetime_300K_fs": 13, "electronic_thermal_conductivity_by_wiedemann_franz_300K_W_per_m_K": 100, "plasma_energy_eV": 7.4, "plasma_energy_by_axis_eV": {"a": 7.4, "c": 7.4}, "root_mean_square_fermi_speed_1e6_m_per_s": 1.08, "states_of_both_spins_at_fermi_level_per_eV_per_atom": 0.25, "electron_phonon_coupling_lambda": 0.31, "transport_electron_phonon_coupling": 0.33, "phonon_energy_below_which_half_of_the_transport_coupling_lies_meV": 12, "phonon_energy_below_which_half_of_the_resistivity_at_77K_lies_meV": 10}, "measured": ["Measured on Cu3Sn (Cmcm): resistivity 8.93 μΩ cm (polycrystal, 295 K, van der Pauw).", "Measured on Cu3Sn (phase not stated): resistivity 8.9 μΩ cm.", "Measured on Cu3Sn (phase not stated): resistivity 8.93 μΩ cm (298 K)."], "structure": {"cell": {"a": 5.512, "c": 4.27}, "sites": [["Cu", "6h", 0.8446, 0.6892, 0.25], ["Sn", "2c", "1/3", "2/3", 0.25]], "relaxed_in": "r²SCAN", "starting_structure": "a calculated one from the Materials Project"}, "ground_state": {"method": "r²SCAN", "program": "dft", "energy_above_hull_meV_per_atom": 26, "magnetic_order": "none"}, "notes_on_the_results": {"notes": ["In μΩ cm, the resistivity is 1207 times the transport coupling, λ_tr, over the square of the plasma energy in eV, times 0.98 for how fully 300 K excites the phonons, and times 0.98 for the rest: the current favours the states that scatter least, and the bands change within kT of the Fermi level. The rise with temperature and the value at 77 K are by Ziman's formula, which at 77 K lay 10 to 80% above the full Boltzmann equation in our tests.", "The wire is a square one along c, the best of three directions at right angles, whose walls scatter every electron diffusely. Wires in other directions may differ: in our two tests on cubic metals, they gave up to 7% more in NiAl, and about twice as much in ReO₃.", "The mean free path isn't scaled to the converged plasma energy, and its convergence with the mesh for the Fermi surface wasn't checked. With an eighth of the points on the mesh for the Fermi surface, the resistivity comes out 5% lower, and changes by up to 6% along single directions, and the wire's differs by 7%. That is usually mostly the coarser mesh's own error, and no error bar. The full mesh's density of states is within 3% of the converged one. The phonons' own mesh wasn't refined. The phonons were calculated directly at only some of the wavevectors that would double the primitive cell, so an instability there could be missed. They are only interpolated at q = (0, 0, 0.5) and q = (0.5, 0, 0.5) in the reciprocal axes of the cell that is given."]}, "run_times": {"this_property": ["r²SCAN single point, 2 runs (8 atoms): 6 s (96 k-points) and 10 s (972 k-points) on 4 vCPUs (AMD EPYC).", "r²SCAN relaxation (8 atoms, 441 k-points, 4 steps): 9 s on 4 vCPUs (AMD EPYC).", "r²SCAN DFPT electron–phonon coupling with its ground state, Boltzmann resistivity and Eliashberg equations (8 atoms, 324 k-points, 12-point q-mesh, 6,144-point fine k- and q-mesh): 35 min on 60 vCPUs (Intel Xeon).", "Together these used 35 vCPU-hours."]}}